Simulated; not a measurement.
{"material": "amorphous Ge₃₅As₂₆Se₃₉", "family": "infrared chalcogenide glasses", "design": {"base": "As", "second": "Se", "second_percent": 39, "third": "Ge", "third_percent": 35, "fourth": null, "fourth_percent": 0}, "nominal_atomic_percent": {"As": 26.0, "Ge": 35.0, "Se": 39.0}, "method": "A learned potential (a NEP) cooled 6 melts of about 100 atoms (starting temperature 1200 K) at 0.7 K/ps, under 0.3 GPa, and another, PET-MAD, annealed them. r²SCAN+rVV10 then relaxed each glass's atoms and volume at 0 K. The melts were cooled under a load, which was chosen to bring six trial glasses near their measured densities. So fast a quench leaves more disorder than a real glass has, and the composition may really crystallise or unmix. VASP then calculated the cells in r²SCAN+rVV10 at one k-point, without spin. A cell counts as relaxed if no force is over 0.15 eV/Å. A learned potential proposes how the ions follow a strain or a field, and directions in which it slides are pinned. That can leave one cell's modulus a fifth too high. The moduli are Voigt's averages, an upper bound. Neighbours are counted within 0.4 Å of the sum of their covalent radii but not across four-membered rings, and their means are over the atoms. The mean bond length averages each kind of bond's median. The formation energy is from the elements' crystals and molecules, whose runs had their own cutoff and k-meshes, with no correction. The electrons' responses are plain r²SCAN's. The spectrum is of independent electrons on a finer mesh, with the empty bands raised by HSE06's shift. Tauc's line is fitted where α is 100,000 to 400,000 per cm. The index is at 1550 nm, from that spectrum alone. The index leaves out the defects' absorption, below the Tauc gap or under 0.25 eV in r²SCAN. A nearly gapless cell's index can be a fifth from the others'.", "check_against_measurements": {"summary": "Against measurements on chalcogenide films and glasses, this method's mean error, and its root-mean-square error in a change, were: density 3% low and 4% (32 cases, and 1 with no value); Young's modulus 14% low and 20% (32 cases); index 7% high and 11% (18 cases); dielectric constant κ 4% high and 24% (8 cases, and 2 with no value); Tauc gap 22% low and 29% (27 cases). Over amorphous materials of all sorts, they were 1% high and 2% for 50 bond lengths, and 1% high and 13% for 53 coordination numbers. Between like materials the Tauc gap did no better than predicting no change. There were too few cases to judge dielectric constant κ. No formation energy or thermal conductivity was compared.", "properties": {"density": {"bar": "met", "least_change_taken_as_resolved": "10%"}, "Young's modulus": {"bar": "missed, with an error in a change of 20%, against a bar of 13% and 44% for predicting no change", "least_change_taken_as_resolved": "22%"}, "refractive index": {"bar": "missed, with an error in a change of 11%, against a bar of 3.5% and 22% for predicting no change", "least_change_taken_as_resolved": "13%"}, "mean bond length": {"bar": "missed, with an error in a change of 2.7% among films, against a bar of 2% and 22% for predicting no change", "least_change_taken_as_resolved": "4%"}, "mean coordination number": {"bar": "missed, with an error in a change of 13% (15% among films), against a bar of 10% and 69% for predicting no change", "least_change_taken_as_resolved": "17%"}}, "failed": {"Tauc gap, between like materials": "an error in a change of 29%, against a bar of 9% and 24% for predicting no change"}}, "remarks": ["Tauc's line is fitted to the cells' mean r²SCAN spectrum of independent electrons, raised by that much, where α is 100,000 to 400,000 cm⁻¹."], "density_g_per_cm3": {"mean": 4.67, "standard_error": 0.019, "cells": 6}, "youngs_modulus_gpa": {"mean": 27.162, "standard_error": 0.817, "cells": 6}, "refractive_index": {"mean": 3.436, "standard_error": 0.06, "cells": 4}, "static_dielectric_constant": {"mean": 15.213, "standard_error": 1.021, "cells": 3}, "tauc_gap_ev": {"mean": 0.968, "standard_error": 0.056, "cells": 4}, "mean_coordination": {"mean": 2.953, "standard_error": 0.019, "cells": 6}, "mean_bond_length_angstrom": {"mean": 2.456, "standard_error": 0.008, "cells": 6}, "formation_energy_ev_per_atom": {"mean": -0.064, "standard_error": 0.003, "cells": 6}, "reuss_lower_bound_on_youngs_modulus_gpa": 24.246, "neighbours": {"As": {"As": {"number": 1.577, "median_distance_angstrom": 2.485}, "Ge": {"number": 1.186, "median_distance_angstrom": 2.484}, "Se": {"number": 0.288, "median_distance_angstrom": 2.42}}, "Ge": {"As": {"number": 0.881, "median_distance_angstrom": 2.484}, "Ge": {"number": 0.533, "median_distance_angstrom": 2.555}, "Se": {"number": 2.271, "median_distance_angstrom": 2.429}}, "Se": {"As": {"number": 0.192, "median_distance_angstrom": 2.42}, "Ge": {"number": 2.038, "median_distance_angstrom": 2.429}}}, "spectrum": {"note": "Near and below the gap it includes the defect states that so fast a quench leaves.", "photon_energy_ev": [0.5, 1.0, 1.5, 2.0, 2.5, 3.0, 3.5, 4.0], "epsilon_2": [0.685, 1.601, 3.296, 5.815, 7.822, 9.51, 10.649, 11.679]}, "notes_on_the_results": {"remarks": ["Cell 3 gave no response to a field. Its gap in r²SCAN is under 0.25 eV, which is too narrow for a finite field.", "HSE06's highest filled and lowest empty levels at Γ, which may be a defect's, lie 0.80, 0.99, 0.63, 0.93 eV apart in the cells. It puts the six levels on each side of the gap 0.38 eV further apart, on average, than r²SCAN does.", "The cells' own indices are 3.516, 3.408, 3.541, 3.273, and those cells' mean density is 4.688 g/cm³."]}, "run_times": ["melt and quench on a learned NEP in LAMMPS, and an anneal on PET-MAD-S 1.6, 6 runs (100 atoms): 721 to 1,103 s each on 4 vCPUs (AMD EPYC, Intel Xeon).", "r²SCAN+rVV10 relaxation in VASP, 6 runs (100 atoms): 539 to 830 s each on 16 vCPUs (AMD EPYC, Intel Xeon).", "r²SCAN response to a field in VASP, 3 runs (100 atoms): 1,935 to 3,239 s each on 16 vCPUs (AMD EPYC).", "r²SCAN+rVV10 force constants in VASP, 3 runs (100 atoms): 618 to 2,785 s each on 16 vCPUs (AMD EPYC).", "r²SCAN+rVV10 elastic constants in VASP, 6 runs (100 atoms): 888 to 2,106 s each on 16 vCPUs (AMD EPYC).", "HSE06 levels in VASP, 4 runs (100 atoms): 135 to 252 s each on 16 vCPUs (AMD EPYC, Intel Xeon).", "r²SCAN optical spectrum in VASP, 4 runs (100 atoms): 431 to 791 s each on 16 vCPUs (AMD EPYC).", "r²SCAN response to a field in VASP, with no result: 117 s on 16 vCPUs (AMD EPYC)."]}